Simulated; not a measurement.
{"formula": "Tl3MoO3F3", "space_group": "R3", "property": "effective masses", "method": {"name": "r²SCAN without spin–orbit coupling or phonons, as the bare bands' conductivity masses, averaged over each edge's carriers at 300 K", "program": "The DFT code and BoltzTraP2 26.3.1"}, "notes": ["A carrier's mass is the harmonic mean over directions.", "The distance to the next band is the least at one k-point, among the states within 0.1 eV of the edge.", "Spin–orbit coupling on its heavy atoms can change the masses markedly.", "Coordinates of k are in the reciprocal axes of the conventional cell.", "The remaining notes are on the crystal's structure and ground state.", "In a wide-gap oxide of Ti, V, Nb, Ta, Mo or W, the gap in r²SCAN is typically 0 to 15% below the measured edge of absorption, by our tests.", "With spin–orbit coupling a gap in r²SCAN is usually too narrow, so it needn't be nearer the real one than the gap without."], "caution": "Some of these results are doubtful; see the notes after them.", "structure": {"cell": {"a": 6.492, "c": 15.111}, "sites": [["Tl", "3a", 0, 0, 0], ["Tl", "3a", 0, 0, 0.2403], ["Tl", "3a", 0, 0, 0.4963], ["Mo", "3a", 0, 0, 0.7464], ["O", "9b", 0.062, 0.4597, 0.4624], ["F", "9b", 0.1281, 0.7091, 0.3141]], "relaxed_in": "r²SCAN", "starting_structure": "a calculated one from the Open Quantum Materials Database"}, "values": {"electron_mass_mₑ": 3.1, "electron_masses_by_direction_mₑ": {"in the ab plane": 2.8, "along c": 3.6}, "electron_density_of_states_mass_mₑ": 8.4, "effective_density_of_conduction_states_at_300_K_per_cm3": 6.1e+20, "conduction_bottom_at": "zone-boundary point k = (0, 0.5, 1)", "distance_to_the_next_conduction_band_eV": 0.06, "hole_mass_mₑ": 3.1, "hole_masses_by_direction_mₑ": {"in the ab plane": 3.7, "along c": 2.3}, "hole_density_of_states_mass_mₑ": 3.4, "effective_density_of_valence_states_at_300_K_per_cm3": 1.6e+20, "valence_top_at": "Γ", "distance_to_the_next_valence_band_eV": 0.43}, "ground_state": {"method": "r²SCAN", "program": "dft", "energy_above_hull_meV_per_atom": 0, "magnetic_order": "none"}, "notes_on_the_results": {"on_the_method": {"known_error": "We have no test on bands as narrow as its electrons' and holes', whose masses depend strongly on the functional, and whose real carriers often hop as small polarons."}}, "run_times": {"this_property": ["r²SCAN single point with band energies (10 atoms, 4×4×4 k-mesh, bands at 60 k-points): 26 s on 4 vCPUs (Intel Xeon).", "r²SCAN single point with band energies, 4 runs (10 atoms, 4×4×4 k-mesh): from 9 s to 20 s (both of those: bands at 320 k-points) on 16 vCPUs, summing to 56 s.", "BoltzTraP2, band interpolation and Boltzmann transport (10 atoms, 5 bands, 585 irreducible k-points): 6 s on 4 vCPUs (AMD EPYC).", "Together these used 17 vCPU-minutes."]}}